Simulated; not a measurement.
{"material": "Fm-3m Pt(111) on Fm-3m Ir(111)", "family": "joints between two conductors", "design": {"substrate": "Ir", "film": "Pt", "fit": 1}, "method": "One abrupt interface between two stoichiometric slabs in vacuum, at 0 K, with the film strained to the substrate. Indices are on the axes of each space group's standard setting. Each crystal was relaxed beforehand in r²SCAN+rVV10 in VASP. The learned potential PET-MAD ranked its faces and endings, and with D3 chose the arrangement, and but for magnetic metals and some other magnets set the film's thinning and inner displacements and each slab's far face, which DFT holds as they are. r²SCAN+rVV10 in our DFT code (PAW, 480 eV, dipole correction) relaxed up to 6 Å on each side of the interface, and the same atoms of each slab alone, for up to three pairs of endings. The values are those of the pair with the highest work of separation less the cost of its two cuts, which is the potential's less what the bare slabs gain in DFT.", "check_against_measurements": {"summary": "The works were compared with published values for 30 pairs. The 6 pairs of solid elements, whose values rest on estimated surface energies, were 0.27 J/m² off (root mean square), but the 24 of a metal on a carbide, nitride or boride, mostly measured as liquid drops and then raised by 28% (the median by which the solid metals' calculated surface energies exceed their liquids' measured surface tensions), were 1.3 J/m² too high on average, and their differences hardly beat predicting none (1.15 against 1.26 J/m²). The work functions of 41 faces, nearly all of elements, were 0.31 eV off, and 0.11 eV too low on average. Works between other compounds, and the distance, are unchecked. About a fifth of the library was added after this comparison: most of its magnets, ordered alloys and semimetals, every crystal of over 24 atoms, and those with Pr, Nd or a noble gas.", "properties": {"work of separation": {"bar": "missed, with an error in a change of 1.18 J/m², against a bar of 0.45 and 1.44 for predicting no change", "least_change_taken_as_resolved": "1.45 J/m²"}, "contact potential": {"bar": "missed, with an error in a change of 0.41 eV, against a bar of 0.30 and 0.82 for predicting no change", "least_change_taken_as_resolved": "0.45 eV"}}}, "warnings": ["Nothing tests how far the two crystals would react in time, or whether this interface could be grown. Other faces, endings or oxygen contents can give very different values."], "caution": "Some of these results are doubtful; see the notes after them.", "substrate": {"formula": "Ir", "space_group": "Fm-3m", "lattice_lengths_A": [3.833, 3.833, 3.833], "face": "(111)", "cells_in_the_ending": 1, "outer_planes_before_relaxing": "Ir, Ir at 2.2 Å", "bare_work_function_eV": 5.63}, "film": {"formula": "Pt", "space_group": "Fm-3m", "lattice_lengths_A": [3.935, 3.935, 3.935], "face": "(111)", "cells_in_the_ending": 1, "outer_planes_before_relaxing": "Pt, Pt at 2.3 Å", "note": "The lattice lengths are the unstrained crystal's, and the bare levels the strained film's.", "bare_work_function_eV": 5.76}, "fit": "1 cell of Pt(111) on 1 of Ir(111), with [01-1] along [10-1], in 6.4 Å² and 12 atoms; the film is strained by −2.6% and −2.6% in the plane and +3.7% along its normal", "values": {"work_of_separation_J_per_m2": 4.73, "shortest_distance_across_A": 2.74, "contact_potential_eV": 0.13}, "standard_errors": {}, "definitions": {"work_of_separation_J_per_m2": "The energy to part the interface into two relaxed slabs, with the film still strained.", "shortest_distance_across_A": "The shortest distance between an atom of the substrate and one of the film.", "contact_potential_eV": "The film's work function less the substrate's, on the bare faces that join."}, "search": ["the learned potential PET-MAD, with D3's dispersion, relaxed 32 placings, and has a work of separation of 4.77 J/m² for this one"], "other_endings": [], "bonding": "shortest distance across 2.74 Å (Pt–Ir, the film's atom first); contacts within 1.17 times their covalent radii and 0.7 Å of both atoms' shortest: Pt–Ir 47.2 per nm² at 2.74–2.76 Å", "structure": {"cell_A": [[2.71, 0.0, 0.0], [-1.355, 2.347, 0.0], [0.0, 0.0, 38.4]], "symbols": "Ir Ir Ir Ir Ir Ir Pt Pt Pt Pt Pt Pt", "substrate_atoms": 6, "positions_from_the_learned_potential_A": [[1.36, 0.78, 6.69], [0.0, 1.56, 8.86], [0.0, 0.0, 11.06], [1.35, 0.78, 13.29], [-0.0, 1.56, 15.51], [1.35, 2.35, 17.69], [0.06, 0.02, 31.71], [0.07, 1.58, 29.33], [1.42, 0.8, 26.99], [0.03, 0.01, 24.65], [-0.01, 1.56, 22.3], [1.35, 0.78, 19.96]], "relaxed_positions_A": [[1.36, 0.78, 6.69], [0.0, 1.56, 8.86], [0.0, 0.0, 11.06], [1.36, 0.78, 13.28], [-0.0, 1.57, 15.5], [1.35, 2.35, 17.68], [-0.06, 0.06, 31.7], [-0.06, 1.63, 29.32], [1.3, 0.85, 26.98], [0.01, 0.02, 24.64], [0.03, 1.56, 22.29], [1.37, 0.78, 19.94]], "largest_force_eV_per_A": 0.027}, "notes_on_the_results": {"warnings": ["Alone, the slab of Pt has rearranged, moving an atom of Pt by 1.5 Å. Its bare levels are that slab's, and the work is measured against it."]}, "run_times": ["structure search with the learned potential PET-MAD and D3 (12 atoms): 68 s on 16 vCPUs (Intel Xeon).", "r²SCAN+rVV10 relaxation of a slab in our DFT code, 3 runs (6 to 12 atoms): 12 to 36 s each on 16 vCPUs (AMD EPYC, Intel Xeon).", "r²SCAN+rVV10 single point of a slab in our DFT code, 3 runs (6 to 12 atoms): 8 to 30 s each on 16 vCPUs (AMD EPYC)."]}